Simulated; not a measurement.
{"formula": "ZnInGaO4", "space_group": "R3m", "property": "point defect", "of": {"defect": "Ba on Zn's site"}, "method": {"name": "HSE06 supercell at one k-point, with the atoms relaxed from where r²SCAN left them after a search in PBEsol, and corrected for its size, with r²SCAN's changes of energy in a larger supercell of 175 atoms", "program": "VASP 6.6.1, with our DFT code for the band gap and the permittivities, and pydefect 0.10.1 for the correction", "known_error": "This sort of defect wasn't checked systematically, but donors' levels deeper than 0.1 eV were 0.3 eV from measured ones on average, and anion vacancies' 0.5 eV; those tests had no larger supercell and no relaxation in the hybrid. This method failed a later check on impurities of many sorts, though it would have passed without the cases in Ge. It missed 11 of 52 measured levels, and we allowed at most a fifth. With each missed one put at a band edge, it was off by 17% of the gap on average, and a guess of mid-gap by 24%. That leaves out 54 more, which it hadn't settled or hadn't been run for. Of the 33 in hosts other than Ge it missed 2, and was off by 9%, against that guess's 24%."}, "notes": ["Charges from +2 to −2 were calculated, in a supercell of 63 atoms whose images lie 9.9 Å apart. There, at one mean-value k-point, away from Γ, VASP relaxed 22 defect structures with PBEsol, and then, with r²SCAN, the best at each charge that the defect held. A relaxation stops, often at its first step in the second functional, once it is predicted to gain under 4 meV more in the first or 8 meV in the second, and that gain is counted. One that runs out of steps may have up to 50 meV left. The size correction (after Kumagai and Oba) uses a static permittivity of 9.4 to 13.0 by axis.", "An electron that might trap itself beside it wasn't sought.", "The remaining notes are on the crystal's structure and ground state.", "The gap of an oxide of Zn, Cd, In or tetravalent Sn in r²SCAN is often half the real one."], "caution": "Some of these results are doubtful; see the notes after them.", "values": {"stable_charges": null, "transition_levels": null}, "structure": {"cell": {"a": 3.311, "c": 25.764}, "sites": [["Zn", "3a", 0, 0, 0], ["In", "3a", 0, 0, 0.2157], ["Ga", "3a", 0, 0, 0.4316], ["O", "3a", 0, 0, 0.0977], ["O", "3a", 0, 0, 0.3553], ["O", "3a", 0, 0, 0.5074], ["O", "3a", 0, 0, 0.9235]], "relaxed_in": "r²SCAN", "starting_structure": "a calculated one from the Materials Project"}, "ground_state": {"method": "r²SCAN", "program": "our DFT code", "energy_above_hull_meV_per_atom": 22, "magnetic_order": "none"}, "notes_on_the_results": {"notes": ["VASP then relaxed the perfect cell and four of the defect's structures in HSE06, on the same lattice. The perfect cell's atoms moved by up to 0.02 Å, which gained 0.02 eV, and the defect's structures were given the same moves beforehand. The valence-band top is the perfect cell's highest level, moved by r²SCAN's step from its k-point to the true top. The gap of 3.03 eV is HSE06's by our DFT code on r²SCAN's structure, plus the 0.02 eV by which relaxing widened it at the cell's k-point.", "With r²SCAN, VASP also relaxed the states that are stable or nearly so in a larger supercell, of 175 atoms whose images lie 12.8 Å apart, and corrected them likewise. That changed their energies by −0.21 eV at +1 and −0.29 eV at 0. HSE06 wasn't run in that cell, and its energies at those charges are given the same changes.", "Its levels in HSE06 aren't settled, since the study in r²SCAN, with self-interaction taken out, traps a hole on it, and the hybrid binds it less than that study does, and by under 0.6 eV if at all, starting from a structure from that study.", "Counting from the valence-band top, the study from r²SCAN's energies, in HSE06's gap of 3.01 eV on r²SCAN's structure, has (+1/0) at 0.38 eV. That study's energy at a charge of +1 isn't plain r²SCAN's, whose self-interaction tends to spread a carrier. The trapped hole's energy is taken from its orbital, as calculated in the same structure without that carrier. Not all of that study's levels are settled.", "These further numbers aren't settled. By HSE06's own states, at +2, +1 and 0, (+1/0) lies 0.27 eV above the valence-band top.", "This defect has settled charges or levels only in r²SCAN, so no other functional confirms them.", "Across a series of dopants on Zn's site in this crystal, r²SCAN, HSE06 and DD-RSH-CAM mostly agree on the trend of the levels that all three give as values. Among 15 dopants, 74 pairs of those levels have the same charges and lie at least 5% of the gap apart in some functional, and all three put 62 of these pairs in the same order. That leaves out any level that one of them doesn't settle, on which they may agree less. On whether a dopant can turn positive, negative, both or neither anywhere in the gap, they agree for 13 of the 15 whose stable charges all three give."]}, "run_times": {"this_property": ["Our DFT code, r²SCAN single point (7 atoms, 121 k-points): 4 s on 4 vCPUs (AMD EPYC).", "Our DFT code, HSE06 single point with band energies (7 atoms, 121 k-points, bands at 3 k-points): 31 s on 16 vCPUs (AMD EPYC).", "Our DFT code, r²SCAN single point with band energies (7 atoms, 432 k-points, bands at 4 k-points): 5 s on 4 vCPUs (AMD EPYC).", "Our DFT code, r²SCAN DFPT Γ-point phonons, permittivity and Born charges with their ground state (7 atoms, 256 k-points, further k-points of its own for the field's response): 15 s on 16 vCPUs (AMD EPYC).", "pydefect, finite-size charge corrections, 29 runs: 1 to 4 s each on 4 vCPUs, summing to 69 s.", "Its runs, timed or not, include those on the perfect crystal, and the semilocal search for the defect's structures."]}}